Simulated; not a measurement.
{"formula": "MnSnF6", "space_group": "P312", "property": "relaxed structure and formation energy", "method": {"name": "r²SCAN+U (U = 1.7 eV on Mn)", "program": "dft", "known_error": "On oxides and halides with a U in our tests, it missed measured formation enthalpies by 0.03 eV per atom and volumes by 1% on average. Its competing phases and elements may have used any of our builds. Put on one zero, their energies agreed within 0.13 meV per atom in nine of ten, but about one magnetic run in fifty ended in another state."}, "notes": ["A learned potential took the relaxation's first steps, and DFT finished it. No distortion of lower symmetry was looked for, except any that an order of spins or orbitals brings, so the crystal may be unstable against one.", "The values with spin–orbit coupling rest on a further run, with no atom moved and the spins started along c. All the others leave it out.", "The hull is built from a list of measured and predicted phases of these elements, in the same method. Most of those were relaxed by a learned potential and then loosely by DFT, which in a few left the potential's cell as it was.", "The energies of the metals with a U, and of O₂, F₂ and Cl₂, each have a shift that is fitted to measured formation enthalpies.", "In our tests on fluorides of Cr and Co, the method favoured the metal's higher valence by about 0.2 eV per metal atom, which bears on the energy above the hull.", "The formation energy is relative to Mn's fitted energy, grey Sn and F₂'s fitted energy.", "Its gap is called direct or indirect in the zone of the magnetic cell, which is 4 times as large as the crystal's primitive cell and folds its bands.", "In our tests on five chlorides and bromides, the gap in r²SCAN with a U was up to 1.5 eV too narrow. We have tested no fluoride, whose gap may be several eV too narrow.", "r²SCAN+U can choose the wrong magnetic order, or give one to a crystal that really has none."], "values": {"formation_energy_eV_per_atom": -2.842, "energy_above_hull_meV_per_atom": 8, "band_gap_eV": 3.13, "gap_is_direct": false, "least_direct_gap_eV": 3.18, "density_g_per_cm3": 4.37, "volume_Å3_per_atom": 13.67, "magnetic_order": "antiferromagnetic", "kind_of_order_is_decided_in_this_method": true, "net_moment_μB_per_formula_unit": 0.0, "formation_energy_with_spin_orbit_eV_per_atom": -2.838, "band_gap_with_spin_orbit_eV": 3.12, "dimensions_of_bonding": 3, "is_polar": false, "nearest_neighbours_Å": {"Sn–F": 1.98, "Mn–F": 2.12}, "neighbours": {"Mn": "6 F at 2.12 Å [MnF₆ octahedron, angles 87 to 97°]", "Sn": "6 F at 1.98 Å [SnF₆ octahedron]", "F": "1 Sn at 1.98 Å and 1 Mn at 2.12 Å (Sn–F–Mn 138°)"}, "shortest_distances_of_other_pairs_Å": {"Mn–Sn": 3.82}, "lowest_mixture_of_other_formulas": [{"formula": "SnF4", "space_group": "I4/mmm", "share_of_atoms": 0.625, "formation_energy_eV_per_atom": -2.639, "structure_is_from": "the Materials Project"}, {"formula": "MnF2", "space_group": "P4_2/mnm", "share_of_atoms": 0.375, "formation_energy_eV_per_atom": -2.953, "structure_is_from": "the Materials Project"}], "energy_above_that_mixture_meV_per_atom": -85}, "measured": ["Measured on MnSnF6 (LiSbF6 type, R-3): density 3.98 g/cm³ (pycnometry).", "Measured on MnSnF6 (LiSbF6 type, R-3): density 3.99 g/cm³ (from X-ray cell).", "Measured on MnSnF6 (R-3): volume 14.93 Å³/atom (diffraction)."], "structure": {"cell": {"a": 5.081, "c": 4.893}, "sites": [["Mn", "1a", 0, 0, 0], ["Sn", "1d", "1/3", "2/3", 0.5], ["F", "6l", 0.0271, 0.3455, 0.2614]], "relaxed_in": "r²SCAN+U (U = 1.7 eV on Mn)", "before_relaxation": {"source": "a calculated one from the Alexandria database", "space_group": "P312", "cell": {"a": 5.194, "c": 4.951}, "sites": [["Mn", "1a", 0, 0, 0], ["Sn", "1d", "1/3", "2/3", 0.5], ["F", "6l", 0.0313, 0.3454, 0.2605]]}}, "notes_on_the_results": {"notes": ["Through its 6 F, Mn shares corners with 6 Sn. Through its 6 F, Sn shares corners with 6 Mn.", "The crystal lies 8 meV per atom above another structure of this formula, one from the Materials Project in space group R-3. That structure has a formation energy of −2.850 eV per atom and 14.4 Å³ per atom, and is listed with 8 atoms in its primitive cell. On its own mesh of k-points, that structure's gap is 2.8 eV in r²SCAN+U (a full calculation may find another magnetic order, and a gap that differs by about 1 eV). The Materials Project or the COD lists a sample in that space group.", "Occupations of the d shells' natural orbitals, out of 1 for each spin, with U = 1.7 eV on Mn: Mn, majority 1.00 × 3, 0.99 × 2 and minority 0.06 × 2, 0.02 × 3."]}, "run_times": {"relaxation_and_ground_state": ["The learned potential PET-OMat, first guess at the structure, which DFT may not use (8 atoms): 9 s on 4 vCPUs (Intel Xeon).", "r²SCAN+U single point, 9 runs (spin-polarised): from 9 s (8 atoms, 96 k-points, light settings) to 29 s (8 atoms, 8×8×8 k-mesh) on 4 vCPUs (Intel Xeon), summing to 2.5 min.", "r²SCAN+U single point, 4 runs (spin-polarised): from 7 s (16 atoms, 256 k-points) to 44 s (32 atoms, 48 k-points, light settings) on 16 vCPUs, summing to 2.2 min.", "r²SCAN+U relaxation (8 atoms, 96 k-points, spin-polarised, 7 steps): 31 s on 4 vCPUs (Intel Xeon).", "r²SCAN+U single point with band energies, 3 runs (32 atoms, spin-polarised): from 13 s (16 k-points, bands at 11 k-points) to 72 s (128 k-points, bands at 15 k-points) on 16 vCPUs (AMD EPYC), summing to 2.2 min.", "r²SCAN+U+SOC single point with band energies (32 atoms, 16 k-points, bands at 11 k-points): 2.1 min on 16 vCPUs (Intel Xeon).", "Together these used 1.9 vCPU-hours."]}}